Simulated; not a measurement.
{"formula": "Tl3Bi2CrSe6", "space_group": "C2/m", "property": "magnetic ground state among collinear orders", "method": {"name": "r²SCAN+rVV10", "program": "dft", "known_error": "On insulators without a U in our tests, it told rightly whether a magnet has a net moment or is an antiferromagnet in 124 of 135, missed measured ordered moments by 0.4 μB on average, and gave an order to 9 of 22 that really have none. Its competing phases and elements may have used any of our builds. Put on one zero, their energies agreed within 0.13 meV per atom in nine of ten, but about one magnetic run in fifty ended in another state."}, "notes": ["The moments are spins alone, and a site's is that within a sphere whose radius is about 0.4 of its atom's shortest bond.", "A label such as Se1 counts that element's sites, in the structure's order.", "The values with spin–orbit coupling rest on a further run, with no atom moved and the spins started along c. All the others leave it out.", "Without spin–orbit coupling, the gap in r²SCAN+rVV10 of a compound of Pb, Bi or Po can be far wider than the real one, as it is in PbTe and Bi₂Te₃.", "With spin–orbit coupling a gap in r²SCAN+rVV10 is usually too narrow, so it needn't be nearer the real one than the gap without."], "caution": "Some of these results are doubtful; see the notes after them.", "values": {"magnetic_order": "ferromagnetic", "kind_of_order_is_decided_in_this_method": false, "net_moment_μB_per_formula_unit": 3.0, "magnetisation_T": 0.11, "site_moments_μB": {"Cr": 2.96, "Se1": -0.04, "Se2": -0.04}, "with_spin_orbit": {"sizes_of_spin_moments_μB": {"Cr": 2.95}, "net_spin_moment_μB_per_formula_unit": 2.98}, "without_it_on_the_same_k_points": {"sizes_of_spin_moments_μB": {"Cr": 2.96}, "net_spin_moment_μB_per_formula_unit": 3.0}, "list_of_orders": [{"order": "parallel spins", "energy_meV_per_magnetic_atom": 0}, {"order": "spins opposed in all of the Cr–Cr pairs at 7.07 Å and all at 7.89 Å", "energy_meV_per_magnetic_atom": 0.2}, {"order": "spins opposed in half of the Cr–Cr pairs at 7.07 Å and none at 7.89 Å", "energy_meV_per_magnetic_atom": 1.4}, {"order": "spins opposed in 3/4 of the Cr–Cr pairs at 7.07 Å and all at 7.89 Å", "energy_meV_per_magnetic_atom": 2.5}]}, "structure": {"cell": {"a": 7.112, "b": 12.224, "c": 7.895, "beta": 107.1}, "sites": [["Tl", "2a", 0, 0, 0], ["Tl", "4g", 0, 0.3225, 0], ["Bi", "4h", 0, 0.166, 0.5], ["Cr", "2d", 0, 0.5, 0.5], ["Se", "4i", 0.2728, 0, 0.711], ["Se", "8j", 0.2141, 0.3511, 0.7]], "relaxed_in": "r²SCAN+rVV10", "starting_structure": "a calculated one from the Alexandria database"}, "ground_state": {"method": "r²SCAN+rVV10", "program": "dft", "energy_above_hull_meV_per_atom": 27}, "notes_on_the_results": {"notes": ["By their coarse meshes of k-points, the list's energies can be several meV off.", "The magnetic order is undecided, since the lowest states are too close to rank with confidence. One of them has opposed spins and no net moment, and the values are for another.", "This is the lowest state found from eight collinear starts. The list's distances and energies, per Cr, are from rougher runs with fewer k-points, on the structure relaxed from parallel spins. With the two compared states relaxed and with the full k-points, the best other state lies 0.4 meV per Cr higher. The gap depends on the order: in r²SCAN+rVV10 and on the same k-points, another state, with opposed spins and no net moment, has a gap that is 0.22 eV wider. The list leaves out further states, from +4.3 up."]}}